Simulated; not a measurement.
{"step": "Rh(cod)(Cp)* + O* → Rh(cyclo[CCHCHCHCH])(cod)* + OH*", "covered_by": "O*, 14 in the cell, or 7.9 a nm²", "abbreviations": {"cod": "1,5-cyclooctadiene, C8H12", "Cp": "cyclopentadienyl, C5H5"}, "face": "Rh(211)", "about": "Part of a network of reactions for the thermal atomic layer deposition of Rh on itself. The slab was cut from the crystal at rev-vdW-DF2's lattice (a = 3.811 Å), and is 8.4 Å thick, with its lowest 50% of atoms held. It has (111) terraces three atoms wide, between (100) steps. In rev-vdW-DF2's tests of this slab with Cl, CO and an adatom, a finer k-mesh than the energies' moved an energy of adsorption by up to 0.02 eV (1.3%), a wider cell (where the site was the same) by 0.006 eV (0.4%), and more held layers by 0.03 eV (1.7%), where the percentages are of those energies' mean size. The clean slab has no moment in rev-vdW-DF2, but r²SCAN+rVV10 has a magnetic state that is 2 meV an atom lower, which isn't used.", "method": "Plane-wave PAW DFT in our DFT code. rev-vdW-DF2 made the structures and vibrations, from starts that learned potentials proposed, and r²SCAN+rVV10, optB88-vdW and RPBE are single points on those structures. optB88-vdW is close kin to rev-vdW-DF2, so their agreement shows little. RPBE has no dispersion, so it binds large fragments too weakly, to the slab and to each other. A star marks what is adsorbed. Energies are electronic, with no zero-point energy unless they say so. PET-MAD ran with D3 dispersion. The slab is Rh120, with its lowest 60 atoms held, in a cell of 1.78 nm² by 30 Å, with a dipole correction. Its k-mesh is 2×2 shifted for structures and 2×2 shifted for energies, which are extrapolated from a Gaussian smearing of 0.2 eV. Each energy had a search for lower electronic states. rev-vdW-DF2's also tested for a magnet, and the other methods have spin only where it found one. In a bond or a structure the slab's atoms are marked (s) and the layer's (l), and z is from the slab's highest atom under the layer alone. Atoms count as bonded within 1.22 times the sum of their covalent radii plus 0.1 Å, and hollows of different stacking aren't told apart. Wavenumbers are with the slab held still, so by the reduced mass the stretch of a bond to one of its atoms is too low, by up to about half where that atom is much the lighter. The layer is held still too, so the stretch of a heavy atom's bond to one of its light atoms can be several times too low. The layer's copies are spectators, and whatever the equation names is added to them. Every structure has that same count, which stay whole on the slab but are arranged anew, and its energy is taken against the layer alone, as its own search arranged it, which needn't be the lowest way. What is added can squeeze the spectators into the rest of a small cell, which can cost more than on a wide face at this coverage. Only a metal atom that is added, bare or in a complex, may bond to spectators, and not if one of its ligands is their like. Any other bond to one counts as another species, and so as another step. Whether such a layer would form, or last at a process's temperature, isn't tested here. Each reactant and product is at its lowest found, in a cell of its own with the whole layer. But Rh(cod)(Cp)* was sought by landing the free molecule, so a lower form may lie behind a barrier. A path may pass through such a form, and the values still count from the given one.", "the_layer_alone_in_rev-vdW-DF2": {"copies_by_their_bonds": {"O to 3 Rh": 13, "O to 2 Rh": 1}}, "search": "The learned potential PET-MAD began 18 scans and 40 guesses with the bonds half made, tried tops in 64 further arrangements of the spectators, and refined the lowest. A further search put DFT's top on the clean face among the spectators. DFT tried only the lowest few paths, and a lower one may exist. Moves between sites, of the spectators too, are taken to be faster than the step.", "known_errors": ["Against 15 barriers of small molecules on Ru, Rh, Ir and NiAl, derived from measurements (three are those of functionals that match molecular beams, one of them RPBE), the mean absolute error was 0.41 eV (46% of the mean size) in rev-vdW-DF2, 0.50 (55%) in r²SCAN+rVV10, 0.35 (39%) in optB88-vdW and 0.16 (18%) in RPBE. On average rev-vdW-DF2 put the 7 from the gas 0.56 eV (77%) too low, the 5 splittings on the surface 0.29 eV (31%) too low and the 3 recombinations 0.28 eV (22%) too high. In rev-vdW-DF2, 29 differences between them of over 0.2 eV (0.87 on average) were 58% off, and 86% had the right sign. So rev-vdW-DF2 missed our pass mark (0.2 eV and 25%, with differences under 50% off and 85% right in sign). RPBE met it. Trends between faces are barely tested. No measured case had a halogen, a precursor or a large ligand, or was on Mo or a silicide.", "In all 26 whole reactions that were checked against tabulated enthalpies (of metal halides, carbonyls and RuO₄), all four methods put the way from the gaseous precursor to the film too far uphill, by a mean 1.6 to 1.9 eV a molecule (47% to 57% of the mean size). Their spread doesn't show this error, and how it's shared among the steps is unknown.", "That check is of clean faces. Among spectators only two values were checked, water's binding among O on Ru and CO's barrier to burning among O on Rh (with 0.44 of a layer, against the measured 0.5), and the mean absolute error was 0.18 eV (20% of the mean size) in rev-vdW-DF2, 0.33 (37%) in r²SCAN+rVV10, 0.18 (21%) in optB88-vdW and 0.27 (30%) in RPBE. These are too few for a pass.", "A lower arrangement may exist. A fragment that is no step's reactant has seldom had such a start.", "Of 161 random states and tops on covered faces, a search twice as long from another seed found one lower by over 0.1 eV for 29 (18%), by 1.12 eV at most, and only a higher one for 25. It found one for 1 of the 2 that had none.", "In 14 random cases with no spin in the narrower cells, VASP's r²SCAN+rVV10 gave the saddles' heights over their two ends within 0.008 eV of this program's on average (1.0% of their mean size), and 0.04 eV at worst."], "outcome": "The top is a saddle that was converged on DFT's forces, with a negative curvature along its mode. DFT relaxations from its two sides gave the structures before and after it. Those could stop at 0.05 eV/Å, so either may be a shelf and no true minimum.", "top_above_the_reactants_eV": {"covered": {"rev-vdW-DF2": 0.84, "optB88-vdW": 0.91}, "clean": {"rev-vdW-DF2": 1.17, "r²SCAN+rVV10": 1.26, "optB88-vdW": 1.16}}, "rise_of_the_top_from_the_clean_face_eV": {"rev-vdW-DF2": 2.66, "r²SCAN+rVV10": 2.71, "optB88-vdW": 2.55, "RPBE": 2.81, "range": "0.26 eV, 10% of their mean size (0.16 eV without RPBE)", "signs": "agree"}, "rates": {"about": "By transition-state theory, at kT/h over the highest in free energy of the top and the two sides, with no tunnelling, diffusion or count of equivalent paths. Where two fragments meet, a constant is per site, and is to be multiplied by both coverages. The adsorbate's atoms vibrate harmonically on a rigid slab, with imaginary modes and those under 50 cm⁻¹ raised to that, which understates the entropy of what is loosely bound. They leave out the layer's own vibrations and the entropy of its arrangements. The products apart have no energy here, so no rise to them is counted.", "°C": [200, 300, 400], "forward": {"rev-vdW-DF2_zero_point_change_to_the_top_eV": -0.13, "rev-vdW-DF2_prefactor_over_the_top_at_300_°C_per_s": "1.1e+13", "log10_rate_constant_per_s": {"rev-vdW-DF2": [5.4, 6.8, 7.7], "r²SCAN+rVV10": [2.3, 4.2, 5.6], "optB88-vdW": [4.6, 6.1, 7.2], "RPBE": [9.1, 9.8, 10.3], "range": [6.8, 5.6, 4.7], "range_without_RPBE": [3.1, 2.6, 2.1]}}}, "in_rev-vdW-DF2": {"apart": {"Rh(cod)(Cp)*": "Rh to 5 Rh; C to 1 Rh (×5)", "O*": "O to 3 Rh"}, "along_the_path": {"before": {"eV_against_the_top_on_the_structures_mesh": -0.67, "parting_C22–H23_Å": 1.1, "forming_H23–O32_Å": 2.66, "bonded": "Rh to 5 Rh; C to 1 Rh (×5); O to 2 Rh"}, "top": {"eV_against_the_top_on_the_structures_mesh": 0.0, "parting_C22–H23_Å": 1.37, "forming_H23–O32_Å": 1.32, "bonded": "Rh to 5 Rh; C to 1 Rh (×5); O to 2 Rh"}, "after": {"eV_against_the_top_on_the_structures_mesh": -1.1, "parting_C22–H23_Å": 3.85, "forming_H23–O32_Å": 0.98, "bonded": "Rh to 5 Rh; C to 1 Rh (×4); C to 3 Rh; O to 2 Rh"}}, "at_the_top": {"bonds_to_the_slab_Å": {"Rh1–Rh(s)": [2.58, 2.79, 2.79, 2.87, 3.13], "C14–Rh(s)": [2.23], "C22–Rh(s)": [2.12], "C24–Rh(s)": [2.44], "C26–Rh(s)": [2.22], "C30–Rh(s)": [2.15], "O32–Rh(s)": [1.98, 2.01]}, "own_bonds_Å": {"Rh1–C2": 2.27, "Rh1–C4": 2.27, "C2–C4": 1.39, "C4–C6": 1.51, "C6–C9": 1.54, "Rh1–C12": 2.17, "C9–C12": 1.53, "C12–C14": 1.46, "C14–C16": 1.51, "C2–C19": 1.5, "C16–C19": 1.54, "C22–H23": 1.37, "C22–C24": 1.45, "C24–C26": 1.43, "Rh1–C28": 2.23, "C26–C28": 1.49, "C22–C30": 1.48, "C28–C30": 1.47}, "bader_charge_e": -0.23, "bader_charges_e": {"Rh1": 0.31, "C2": -0.08, "C4": -0.08, "C6": 0.04, "C9": 0.05, "C12": -0.08, "C14": -0.08, "C16": 0.04, "C19": 0.04, "C22": -0.25, "C24": -0.06, "C26": -0.08, "C28": -0.08, "C30": -0.12, "O32": -0.78}, "work_function_eV": {"the_layer_alone": 5.82, "with_it": 5.08}, "wavenumbers_cm-1": "1509i 75 89 103 125 130 141 152 175 185 205 227 239 254 273 281 285 324 341 349 376 396 412 450 508 524 559 569 585 630 684 745 747 777 783 786 791 811 821 856 860 866 889 902 939 954 960 970 981 1002 1016 1026 1043 1064 1086 1103 1125 1136 1153 1169 1185 1217 1222 1228 1239 1265 1292 1300 1301 1315 1319 1334 1339 1354 1368 1404 1435 1440 1459 1489 2889 2913 2914 2940 2942 2974 2983 2990 2992 2998 3007 3020 3051 3064 3065 3085", "to_the_nearest_spectators_Å": ["H5–O(l) 2.16", "H31–O(l) 2.18", "H13–O(l) 2.21"]}}, "notes": ["Some of the clean face's values are from a cell of another width."], "doubts": ["Some of these results are doubtful; see the notes after them."], "notes_on_the_results": {"doubts": ["Rh(cod)(Cp)*, with the layer, moves an atom of the slab by about 0.81 Å, so it doesn't simply lie on the face as that was cut.", "Rh(cod)(Cp)* has a ring that lies on the surface, and holds its Rh by only one carbon, so it's well on the way to splitting.", "Rh(cod)(Cp)* on the clean face has a ring that lies on the slab, and holds its Rh by only one carbon, so it's well on the way to splitting."]}, "run_times": ["a search for a fragment's layers with the learned potential PET-MAD (160 atoms): 5,590 s on 16 vCPUs (Intel Xeon).", "anneals by molecular dynamics, and relaxations with a learned potential, and not DFT (134 atoms): 45 s on one shared H100.", "relaxations with a learned potential, and not DFT (134 atoms): 1 s on one shared H100.", "rev-vdW-DF2 relaxation of a slab in our DFT code, 5 runs (134 atoms): 206 to 1,100 s each on 16 vCPUs (AMD EPYC, Intel Xeon).", "rev-vdW-DF2 single point on a slab in our DFT code, with a search for lower electronic states, 4 runs (134 to 166 atoms): 123 to 808 s each on 16 vCPUs (AMD EPYC, Intel Xeon).", "a search for a fragment's poses with the learned potential PET-MAD (151 atoms): 1,930 s on 16 vCPUs (Intel Xeon).", "a search for a step's saddles with the learned potential PET-MAD, 3 runs (152 to 166 atoms): 721 to 3,019 s each on 16 vCPUs (AMD EPYC).", "a search for a fragment's poses among spectators with the learned potential PET-MAD (165 atoms): 2,946 s on 16 vCPUs (AMD EPYC).", "rev-vdW-DF2 search for a saddle and its ends in our DFT code, with the learned potential PET-MAD choosing the steps, 2 runs (166 atoms): 2,278 to 6,580 s each on 16 vCPUs (AMD EPYC, Intel Xeon).", "r²SCAN+rVV10 single point on a slab in our DFT code, with a search for lower electronic states, 2 runs (134 to 166 atoms): 508 to 679 s each on 16 vCPUs (AMD EPYC, Intel Xeon).", "optB88-vdW single point on a slab in our DFT code, with a search for lower electronic states, 2 runs (134 to 166 atoms): 177 to 192 s each on 16 vCPUs (Intel Xeon).", "RPBE single point on a slab in our DFT code, with a search for lower electronic states, 2 runs (134 to 166 atoms): 86 to 139 s each on 16 vCPUs (AMD EPYC, Intel Xeon).", "rev-vdW-DF2 force constants of an adsorbate by finite differences in our DFT code, 6 runs (166 atoms): 1,524 to 6,520 s each on 16 vCPUs (AMD EPYC, Intel Xeon)."]}